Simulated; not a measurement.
{"subject": "Diffusion of Sb in place of Si, with one Si vacancy, at charge 0, along the Σ5 (210)[001] symmetric tilt boundary of Si (diamond)", "series": ["Vacancies, alone or with a guest, diffusing along the Σ5 (210)[001] symmetric tilt boundary of Si (diamond), in which the moving element or its charge changes", "Diffusion of Sb in place of Si, with one Si vacancy, at charge 0, along grain boundaries of Si (diamond), in which the boundary changes"], "method": "Plane-wave PAW r²SCAN, at a cutoff of 300 eV, with no spin–orbit coupling, zero-point energy, tunnelling or entropy. The periodic cell has 144 sites and one defect, 10.2 Å from its images. Its size is fixed, as are the atoms at its second boundary, 14.6 Å away. The perfect crystal's cell has 216 sites, and meshes that are about as dense. A learned potential proposed the defect's forms and the hops between them, some of several atoms at once, within about 4.5 Å of the boundary. An optimiser of ours then relaxed on r²SCAN's forces the forms that might be lowest, and the forms and saddles of the lowest routes, aiming at 0.03 eV/Å, on 5 k-points and with a Gaussian smearing of 0.01 eV. It passed by those of the host's hops that the potential, corrected by the case's DFT results, put about 0.3 eV or more under their route's top. For some lesser hop it found only a path that stays under the route's top, and no saddle. Hops in which atoms pass from site to site in a ring round the cell were left out. Each relaxed hop was traced from end to end, in steps that move no atom by more than about 0.7 Å, so a short one may have no points but its ends and its top. No frequencies were calculated. Each energy is a single point on 5 k-points, with a search for lower electronic states, extrapolated from a smearing of 0.01 eV. In the hybrids that search is the program's lighter one. The other methods are such single points on r²SCAN's deciding structures, on 5 k-points, scaled to their own volume of Si: HSE06 (300 eV, lengths × 0.999), DD-PBE0 (300 eV, lengths × 1.0024) and PBEsol (300 eV, lengths × 0.9978). Lengths, charges and moments are r²SCAN's. DD-PBE0 is a dielectric-dependent hybrid, whose share of exact exchange, 0.085, is one over r²SCAN's electronic permittivity of the host. Levels are means over the k-points, counted from the perfect crystal's valence edge. One with little share near the defect is the host's. A route is a chain of hops that carries Sb on without end, at least partly along the named direction, and its migration barrier is its highest point over that defect's lowest form. A guest and its vacancy or extra atom travel together, within about half the cell's width, so routes on which they part are left out. Each migration barrier counts from the lowest state in its own cell, so where the boundary binds the mover it can have a higher one than the crystal and still carry more.", "known_errors": "In random cases with a gap, a second search, twice as hard and on another potential, changed the easiest direction's value by 0.14 eV on average (10% of the mean value), and by over 0.1 eV in 2 of 12, and the other direction's by 0.05 eV on average (3% of the mean value), and by over 0.1 eV in 1 of 10. In tests, mostly of metals' grain boundaries, a new search in a cell of about twice the area changed the easiest direction's value by 0.15 eV on average (8% of the mean value), and by over 0.1 eV in 7 of 12, and the other direction's by 0.13 eV on average (6% of the mean value), and by over 0.1 eV in 3 of 11. One ordered boundary or interface at 0 K isn't a real one, which is more disordered and has many routes.", "lab_check": "Too few measurements could be compared to pass or fail our migration barriers in semiconductors. The mean error of r²SCAN was 1.39 eV for 5 activation energies of guests in polycrystalline Si, two of them of one guest (51% of their size, with 4 of ours too low). A dopant's measured one includes the cost of forming the defect that carries it, which a migration barrier doesn't. Counted instead from the dopant on its site, as we did only afterwards, As's two values are 30 and 33% too low.", "clean_boundary": {"method": "r²SCAN", "crystal": "diamond", "sigma": 5, "disorientation_deg": 36.87, "energy_J_m2": 0.424, "excess_volume_A": 0.03, "work_of_separation_J_m2": 2.96, "roomiest_hole_radius_A": 2.53, "roomiest_hole_radius_in_the_bulk_A": 2.36, "repeat_in_coincidence_cells": 1, "found_by": "A search of 1,396 trials on interatomic potentials, ranked by the learned PET-MAD, varied the grains' slide, the boundary's number of atoms and its repeat, at the crystal's composition. r²SCAN relaxed the lowest candidates, and this is the lowest of those that ended soundly, or the simplest that ties with it."}, "gap_of_the_perfect_crystal_eV": {"r²SCAN": 0.77, "HSE06": 1.13, "DD-PBE0": 0.99, "PBEsol": 0.47}, "doubts": ["Some of these results are doubtful; see the notes after them."], "in_the_perfect_crystal": [{"defect": "Sb in place of Si, with one Si vacancy", "searched": {"PET-MAD": {"starts": 17, "forms": 6, "paths": 23}, "r²SCAN": {"forms": 4, "paths": 3, "further_tops_looked_at": 12}}, "forms": [{"form": "A", "Sb": {"neighbours_A": {"Si": [2.58, 2.58, 2.6]}, "next_atom_beyond_those_A": 3.44, "Voronoi_volume_A3": 25.8, "from_the_nearest_Si_site_A": 0.34, "Bader_charge_e": -0.14, "moment_muB": 0.04}, "emptiest_Si_site_before_it_was_emptied": {"neighbours_A": {"Si": [2.36, 2.36, 2.36, 2.36]}, "next_atom_beyond_those_A": 3.85, "Voronoi_volume_A3": 20.2}, "nearest_atom_to_that_site_now_A": 2.02, "Sb_to_that_A": 2.02, "levels": {"r²SCAN": {"highest_filled": {"eV": 0.05, "share_near_the_defect": 0.32}, "lowest_empty": {"eV": 0.63, "share_near_the_defect": 0.39}, "cell_moment_muB": 1.0}, "HSE06": {"highest_filled": {"eV": 0.11, "share_near_the_defect": 0.35}, "lowest_empty": {"eV": 0.97, "share_near_the_defect": 0.41}, "cell_moment_muB": 1.0}}, "over_the_lowest_form_eV": {"r²SCAN": 0.0}}, {"form": "B", "Sb": {"neighbours_A": {"Si": [2.84, 2.84, 2.84, 2.9, 2.94, 2.94]}, "next_atom_beyond_those_A": 4.02, "Voronoi_volume_A3": 24.0, "from_the_nearest_Si_site_A": 1.11, "Bader_charge_e": 0.1, "moment_muB": 0.03}, "emptiest_Si_site_before_it_was_emptied": {"neighbours_A": {"Si": [2.36, 2.36, 2.36, 2.36]}, "next_atom_beyond_those_A": 3.85, "Voronoi_volume_A3": 20.2}, "nearest_atom_to_that_site_now_A": 1.25, "Sb_to_that_A": 1.25, "levels": {"r²SCAN": {"highest_filled": {"eV": 0.13, "share_near_the_defect": 0.37}, "lowest_empty": {"eV": 0.45, "share_near_the_defect": 0.46}, "cell_moment_muB": 1.0}}, "over_the_lowest_form_eV": {"r²SCAN": 0.06}}, {"form": "C", "Sb": {"neighbours_A": {"Si": [2.56, 2.57, 2.57, 2.57]}, "next_atom_beyond_those_A": 3.84, "Voronoi_volume_A3": 24.4, "from_the_nearest_Si_site_A": 0.06, "Bader_charge_e": -0.4, "moment_muB": 0.0}, "emptiest_Si_site_before_it_was_emptied": {"neighbours_A": {"Si": [2.36, 2.36, 2.36, 2.36]}, "next_atom_beyond_those_A": 3.85, "Voronoi_volume_A3": 20.2}, "nearest_atom_to_that_site_now_A": 1.74, "Sb_to_that_A": 4.46, "levels": {"r²SCAN": {"highest_filled": {"eV": 0.17, "share_near_the_defect": 0.35}, "lowest_empty": {"eV": 0.7, "share_near_the_defect": 0.36}, "cell_moment_muB": 1.0}}, "over_the_lowest_form_eV": {"r²SCAN": 1.17}}], "main_hops": [{"hop": 1, "between_forms": ["A", "A"], "atoms_that_move_A": [["Sb", 1.68]], "Sb_at_the_top": {"neighbours_A": {"Si": [2.79, 2.79, 2.8, 2.96, 3.01, 3.02]}, "next_atom_beyond_those_A": 4.0, "Voronoi_volume_A3": 24.1, "Bader_charge_e": 0.09, "moment_muB": -0.04}, "levels": {"r²SCAN": {"highest_filled": {"eV": 0.11, "share_near_the_defect": 0.38}, "lowest_empty": {"eV": 0.49, "share_near_the_defect": 0.46}, "cell_moment_muB": -1.0}}, "top_over_its_two_ends_eV": {"r²SCAN": [0.07, 0.07]}, "top_over_the_lowest_form_eV": {"r²SCAN": 0.07}}, {"hop": 2, "between_forms": ["A", "C"], "atoms_that_move_A": [["Si", 2.04], ["Si", 1.94]], "Si_at_the_top": {"neighbours_A": {"Si": [2.62, 2.63, 2.66, 2.67, 2.71, 2.86]}, "next_atom_beyond_those_A": 3.91, "Voronoi_volume_A3": 19.8, "Bader_charge_e": 0.22, "moment_muB": 0.03}, "levels": {"r²SCAN": {"highest_filled": {"eV": 0.12, "share_near_the_defect": 0.47}, "lowest_empty": {"eV": 0.32, "share_near_the_defect": 0.46}, "cell_moment_muB": 1.0}, "HSE06": {"highest_filled": {"eV": 0.19, "share_near_the_defect": 0.49}, "lowest_empty": {"eV": 0.57, "share_near_the_defect": 0.5}, "cell_moment_muB": 1.0}}, "top_over_its_two_ends_eV": {"r²SCAN": [1.23, 0.06]}, "top_over_the_lowest_form_eV": {"r²SCAN": 1.23}}], "lowest_route_in_any_direction": {"hops_in_a_repeat": 12, "repeat_A": 3.85, "highest_hop": 2, "migration_barrier_eV": {"r²SCAN": 1.23, "HSE06": 1.25, "DD-PBE0": 1.15, "PBEsol": 0.88}}}], "at_the_boundary": [{"defect": "Sb in place of Si, with one Si vacancy", "searched": {"PET-MAD": {"starts": 180, "forms": 127, "paths": 203}, "r²SCAN": {"forms": 37, "paths": 35, "further_tops_looked_at": 16}}, "forms": [{"form": "A", "Sb": {"height_A": 1.08, "neighbours_A": {"Si": [2.6, 2.62, 2.62]}, "next_atom_beyond_those_A": 3.1, "Voronoi_volume_A3": 26.3, "from_the_nearest_Si_site_A": 0.5, "moment_muB": 0.09}, "emptiest_Si_site_before_it_was_emptied": {"height_A": 0.76, "neighbours_A": {"Si": [2.32, 2.33, 2.37, 2.4]}, "next_atom_beyond_those_A": 3.44, "Voronoi_volume_A3": 20.2}, "nearest_atom_to_that_site_now_A": 1.85, "Sb_to_that_A": 1.85, "levels": {"r²SCAN": {"highest_filled": {"eV": 0.23, "share_near_the_defect": 0.52}, "lowest_empty": {"eV": 0.82, "share_near_the_defect": 0.46}, "cell_moment_muB": 1.0}, "HSE06": {"highest_filled": {"eV": 0.36, "share_near_the_defect": 0.54}, "lowest_empty": {"eV": 1.15, "share_near_the_defect": 0.47}, "cell_moment_muB": 1.0}}, "over_the_lowest_form_eV": {"r²SCAN": 0.0}}, {"form": "B", "Sb": {"height_A": 2.88, "neighbours_A": {"Si": [2.58, 2.59, 2.61]}, "next_atom_beyond_those_A": 3.28, "Voronoi_volume_A3": 25.3, "from_the_nearest_Si_site_A": 0.31, "moment_muB": 0.03}, "emptiest_Si_site_before_it_was_emptied": {"height_A": 2.58, "neighbours_A": {"Si": [2.32, 2.32, 2.35, 2.37]}, "next_atom_beyond_those_A": 3.44, "Voronoi_volume_A3": 19.5}, "nearest_atom_to_that_site_now_A": 1.88, "Sb_to_that_A": 2.07, "levels": {"r²SCAN": {"highest_filled": {"eV": 0.05, "share_near_the_defect": 0.45}, "lowest_empty": {"eV": 0.79, "share_near_the_defect": 0.41}, "cell_moment_muB": 1.0}}, "over_the_lowest_form_eV": {"r²SCAN": 0.58}}, {"form": "C", "Sb": {"height_A": 2.77, "neighbours_A": {"Si": [2.83, 2.85, 2.86, 2.87, 2.9, 2.9]}, "next_atom_beyond_those_A": 3.97, "Voronoi_volume_A3": 23.8, "from_the_nearest_Si_site_A": 1.18, "moment_muB": 0.01}, "emptiest_Si_site_before_it_was_emptied": {"height_A": 1.86, "neighbours_A": {"Si": [2.33, 2.34, 2.35, 2.36]}, "next_atom_beyond_those_A": 3.65, "Voronoi_volume_A3": 20.2}, "nearest_atom_to_that_site_now_A": 1.18, "Sb_to_that_A": 1.18, "levels": {"r²SCAN": {"highest_filled": {"eV": 0.2, "share_near_the_defect": 0.48}, "lowest_empty": {"eV": 0.5, "share_near_the_defect": 0.48}, "cell_moment_muB": 0.2}}, "over_the_lowest_form_eV": {"r²SCAN": 1.4}}, {"form": "D", "Sb": {"height_A": 2.68, "neighbours_A": {"Si": [2.53, 2.53, 2.56, 2.6]}, "next_atom_beyond_those_A": 3.52, "Voronoi_volume_A3": 23.2, "from_the_nearest_Si_site_A": 0.14, "Bader_charge_e": -0.33, "moment_muB": -0.0}, "emptiest_Si_site_before_it_was_emptied": {"height_A": 1.11, "neighbours_A": {"Si": [2.33, 2.33, 2.41, 2.42]}, "next_atom_beyond_those_A": 3.48, "Voronoi_volume_A3": 21.0}, "nearest_atom_to_that_site_now_A": 1.81, "Sb_to_that_A": 4.02, "levels": {"r²SCAN": {"highest_filled": {"eV": -0.08, "share_near_the_defect": 0.39}, "lowest_empty": {"eV": 0.68, "share_near_the_defect": 0.44}, "cell_moment_muB": -1.0}}, "over_the_lowest_form_eV": {"r²SCAN": 1.71}}, {"form": "E", "Sb": {"height_A": 1.93, "neighbours_A": {"Si": [2.53, 2.55, 2.55, 2.56]}, "next_atom_beyond_those_A": 3.67, "Voronoi_volume_A3": 24.2, "from_the_nearest_Si_site_A": 0.17, "moment_muB": 0.01}, "emptiest_Si_site_before_it_was_emptied": {"height_A": 2.58, "neighbours_A": {"Si": [2.32, 2.32, 2.35, 2.37]}, "next_atom_beyond_those_A": 3.44, "Voronoi_volume_A3": 19.5}, "nearest_atom_to_that_site_now_A": 1.22, "Sb_to_that_A": 4.61, "host_atoms_well_off_their_sites": 1, "levels": {"r²SCAN": {"highest_filled": {"eV": 0.19, "share_near_the_defect": 0.4}, "lowest_empty": {"eV": 0.93, "share_near_the_defect": 0.33}, "cell_moment_muB": 0.2}}, "over_the_lowest_form_eV": {"r²SCAN": 1.86}}], "main_hops": [{"hop": 1, "between_forms": ["one that isn't listed", "one that isn't listed"], "atoms_that_move_A": [["Si", 2.02], ["Si", 1.68]], "Si_at_the_top": {"height_A": 0.79, "neighbours_A": {"Si": [2.34, 2.39, 2.44, 2.52]}, "next_atom_beyond_those_A": 3.29, "Voronoi_volume_A3": 19.9, "Bader_charge_e": 0.07, "moment_muB": 0.08}, "levels": {"r²SCAN": {"highest_filled": {"eV": -0.14, "share_near_the_defect": 0.44}, "lowest_empty": {"eV": 0.16, "share_near_the_defect": 0.58}, "cell_moment_muB": 1.0}}, "top_over_the_lowest_form_eV": {"r²SCAN": 1.94}}, {"hop": 2, "between_forms": ["one that isn't listed", "one that isn't listed"], "atoms_that_move_A": [["Si", 1.94], ["Si", 1.69]], "Si_at_the_top": {"height_A": 3.1, "neighbours_A": {"Si": [2.42, 2.56, 2.78, 2.8, 3.12], "Sb": [2.84]}, "next_atom_beyond_those_A": 3.65, "Voronoi_volume_A3": 20.7, "Bader_charge_e": 0.12, "moment_muB": 0.08}, "levels": {"r²SCAN": {"highest_filled": {"eV": 0.1, "share_near_the_defect": 0.54}, "lowest_empty": {"eV": 0.47, "share_near_the_defect": 0.54}, "cell_moment_muB": 1.0}}, "top_over_the_lowest_form_eV": {"r²SCAN": 1.97}}, {"hop": 3, "between_forms": ["one that isn't listed", "one that isn't listed"], "atoms_that_move_A": [["Si", 2.02]], "Si_at_the_top": {"height_A": 0.7, "neighbours_A": {"Si": [2.42, 2.42, 2.69, 2.71, 2.82]}, "next_atom_beyond_those_A": 3.42, "Voronoi_volume_A3": 20.3, "moment_muB": 0.04}, "levels": {"r²SCAN": {"highest_filled": {"eV": -0.1, "share_near_the_defect": 0.46}, "lowest_empty": {"eV": 0.31, "share_near_the_defect": 0.57}, "cell_moment_muB": 1.0}, "HSE06": {"highest_filled": {"eV": -0.01, "share_near_the_defect": 0.5}, "lowest_empty": {"eV": 0.6, "share_near_the_defect": 0.59}, "cell_moment_muB": 1.0}}, "top_over_the_lowest_form_eV": {"r²SCAN": 1.98}}, {"hop": 4, "between_forms": ["C", "E"], "atoms_that_move_A": [["Si", 2.08], ["Si", 1.22], ["Sb", 1.16]], "Sb_at_the_top": {"height_A": 2.03, "neighbours_A": {"Si": [2.55, 2.57, 2.59, 2.65]}, "next_atom_beyond_those_A": 3.63, "Voronoi_volume_A3": 24.8, "moment_muB": 0.01}, "levels": {"r²SCAN": {"highest_filled": {"eV": 0.35, "share_near_the_defect": 0.56}, "lowest_empty": {"eV": 0.76, "share_near_the_defect": 0.52}, "cell_moment_muB": 0.2}, "HSE06": {"highest_filled": {"eV": 0.2, "share_near_the_defect": 0.56}, "lowest_empty": {"eV": 0.81, "share_near_the_defect": 0.58}, "cell_moment_muB": 1.0}}, "top_over_its_two_ends_eV": {"r²SCAN": [0.6, 0.14]}, "top_over_the_lowest_form_eV": {"r²SCAN": 2.0}}, {"hop": 5, "between_forms": ["one that isn't listed", "one that isn't listed"], "atoms_that_move_A": [["Si", 2.08]], "Si_at_the_top": {"height_A": 0.7, "neighbours_A": {"Si": [2.43, 2.45, 2.62, 2.71, 2.81]}, "next_atom_beyond_those_A": 3.41, "Voronoi_volume_A3": 20.2, "Bader_charge_e": 0.06, "moment_muB": 0.05}, "levels": {"r²SCAN": {"highest_filled": {"eV": -0.12, "share_near_the_defect": 0.47}, "lowest_empty": {"eV": 0.31, "share_near_the_defect": 0.54}, "cell_moment_muB": 1.0}}, "top_over_the_lowest_form_eV": {"r²SCAN": 2.11}}, {"hop": 6, "between_forms": ["B", "D"], "atoms_that_move_A": [["Si", 2.27], ["Sb", 1.96]], "Sb_at_the_top": {"height_A": 2.73, "neighbours_A": {"Si": [2.52, 2.54, 2.59]}, "next_atom_beyond_those_A": 3.32, "Voronoi_volume_A3": 24.2, "moment_muB": 0.02}, "levels": {"r²SCAN": {"highest_filled": {"eV": 0.13, "share_near_the_defect": 0.49}, "lowest_empty": {"eV": 0.48, "share_near_the_defect": 0.51}, "cell_moment_muB": 0.2}, "HSE06": {"highest_filled": {"eV": 0.05, "share_near_the_defect": 0.48}, "lowest_empty": {"eV": 0.51, "share_near_the_defect": 0.52}, "cell_moment_muB": 1.0}}, "top_over_its_two_ends_eV": {"r²SCAN": [1.63, 0.5]}, "top_over_the_lowest_form_eV": {"r²SCAN": 2.2}}], "lowest_route_along_[001]": {"hops_in_a_repeat": 44, "repeat_A": {"[001]": 5.44, "[1-20]": 0.0}, "highest_hop": 4, "migration_barrier_eV": {"r²SCAN": 2.0, "HSE06": 2.01, "DD-PBE0": 1.87, "PBEsol": 1.55}}, "lowest_route_along_[1-20]": {"hops_in_a_repeat": 20, "repeat_A": {"[001]": 2.72, "[1-20]": 6.09}, "highest_hop": 6, "migration_barrier_eV": {"r²SCAN": 2.2, "HSE06": 2.32, "DD-PBE0": 2.1, "PBEsol": 1.71}}}], "result": {"in the perfect crystal": {"migration_barrier_eV": {"r²SCAN": 1.23, "HSE06": 1.25, "DD-PBE0": 1.15, "PBEsol": 0.88}}, "along [001]": {"migration_barrier_eV": {"r²SCAN": 2.0, "HSE06": 2.01, "DD-PBE0": 1.87, "PBEsol": 1.55}}, "along [1-20]": {"migration_barrier_eV": {"r²SCAN": 2.2, "HSE06": 2.32, "DD-PBE0": 2.1, "PBEsol": 1.71}}, "segregation_energy_eV_negative_if_bound": {"r²SCAN": -1.39, "HSE06": -1.46, "DD-PBE0": -1.35, "PBEsol": -1.16}, "easiest_top_over_the_lowest_state_in_the_perfect_crystal_eV": {"r²SCAN": 0.6, "HSE06": 0.55, "DD-PBE0": 0.52, "PBEsol": 0.39}, "easiest_direction_less_the_perfect_crystal_eV": {"r²SCAN": 0.77, "HSE06": 0.77, "DD-PBE0": 0.72, "PBEsol": 0.66}, "agreement": "The methods agree on the sign. In r²SCAN, HSE06, DD-PBE0 and PBEsol the migration barrier is higher along the boundary. They span 0.11 eV, or 14% of the largest.", "with_the_segregation_energy_counted": {"about": "That difference plus the segregation energy is the change in the activation energy of the flux that this defect carries, while it's dilute and in equilibrium with the perfect crystal. A strongly bound one soon fills its sites, and then gains less. Another defect may carry more.", "easiest_direction_less_the_perfect_crystal_eV": {"r²SCAN": -0.63, "HSE06": -0.69, "DD-PBE0": -0.63, "PBEsol": -0.5}, "agreement": "The methods agree on the sign. In r²SCAN, HSE06, DD-PBE0 and PBEsol that flux has a lower activation energy along the boundary. They span 0.19 eV, or 28% of the largest."}, "log10_rates": {"about": "The common logarithm of (kT/h) exp(−E/kT), per second, with that migration barrier as E. The prefactor is assumed, and entropies and correlation are left out, so it may be off by a few powers of ten. It's for a defect that is already there.", "at_400_C": {"easiest direction": {"r²SCAN": -1.8, "HSE06": -1.9, "DD-PBE0": -0.9, "PBEsol": 1.5, "spread": 3.4}, "perfect crystal": {"r²SCAN": 3.9, "HSE06": 3.8, "DD-PBE0": 4.5, "PBEsol": 6.6, "spread": 2.8}}, "at_1000_C": {"easiest direction": {"r²SCAN": 5.5, "HSE06": 5.5, "DD-PBE0": 6.0, "PBEsol": 7.3, "spread": 1.8}, "perfect crystal": {"r²SCAN": 8.6, "HSE06": 8.5, "DD-PBE0": 8.9, "PBEsol": 9.9, "spread": 1.4}}}}, "structures": {"of": "Sb in place of Si, with one Si vacancy, at the boundary, relaxed in r²SCAN", "cell_A": [[8.1664, 6.0868, 0.0], [-8.1664, 6.0868, 0.0], [0.0, 0.0, 29.2771]], "boundary_at_z_A": 14.64, "symbols": "Si Si Si Si Si Si Si Si Si Si Si Si Si Si Si Si Si Si Si Si Si Si Si Si Si Si Si Si Si Si Si Si Si Si Si Si Si Si Si Si Si Si Si Si Si Si Si Si Si Si Si Si Si Si Si Si Si Si Si Si Si Si Si Si Si Si Si Si Si Si Si Si Si Si Si Si Si Si Si Si Si Si Si Si Si Si Si Si Si Si Si Si Si Si Si Si Si Si Si Si Si Si Si Si Si Si Si Si Si Si Si Si Si Si Si Si Si Si Si Si Si Si Si Si Si Si Si Si Si Si Si Si Si Si Si Si Si Si Si Si Si Si Sb", "lowest_form_A": [[2.72, 2.88, 0.0], [-0.91, 4.26, 0.76], [0.48, 0.05, 1.11], [1.75, 1.85, 1.86], [3.69, 1.85, 27.41], [4.97, 0.05, 28.17], [0.91, 4.26, 28.52], [0.0, 8.96, 0.0], [-3.63, 10.34, 0.76], [-2.25, 6.14, 1.11], [-0.97, 7.94, 1.86], [0.97, 7.94, 27.41], [2.25, 6.14, 28.17], [-1.81, 10.34, 28.52], [5.44, 8.96, 0.0], [1.81, 10.34, 0.76], [3.2, 6.14, 1.11], [4.47, 7.94, 1.86], [6.42, 7.94, 27.41], [7.69, 6.14, 28.17], [3.63, 10.34, 28.52], [0.38, 3.62, 2.58], [1.78, 5.49, 2.96], [3.15, 1.21, 3.65], [-0.98, 3.03, 4.37], [3.11, 4.89, 4.84], [1.78, 0.6, 5.49], [0.42, 2.41, 6.16], [1.76, 4.29, 6.68], [3.13, 0.0, 7.34], [4.5, 1.82, 7.98], [3.14, 3.68, 8.49], [-0.95, 5.5, 9.18], [0.38, 1.19, 9.8], [1.72, 3.08, 10.24], [0.45, 4.91, 10.99], [4.42, 0.65, 11.59], [3.05, 2.5, 12.03], [-0.95, 4.26, 12.75], [1.77, 1.86, 13.86], [-0.02, 3.25, 14.63], [3.51, 1.86, 15.45], [2.19, 6.13, 15.65], [0.94, 4.32, 16.47], [2.24, 2.53, 17.25], [0.9, 0.6, 17.58], [-0.45, 4.92, 18.27], [3.67, 3.09, 18.99], [-0.41, 1.2, 19.47], [0.94, 5.51, 20.09], [2.29, 3.7, 20.78], [0.96, 1.82, 21.3], [2.34, 0.02, 21.94], [-1.76, 4.3, 22.59], [-0.42, 2.43, 23.11], [3.68, 0.61, 23.79], [2.33, 4.9, 24.44], [0.98, 3.04, 24.9], [2.3, 1.22, 25.62], [-1.78, 5.5, 26.32], [-0.38, 3.62, 26.69], [-2.34, 9.71, 2.59], [-0.93, 11.57, 2.99], [0.43, 7.3, 3.65], [-3.7, 9.12, 4.37], [0.39, 10.96, 4.91], [-0.95, 6.69, 5.48], [-2.31, 8.5, 6.16], [-0.95, 10.33, 6.79], [0.4, 6.09, 7.33], [1.78, 7.88, 8.0], [0.42, 9.69, 8.66], [-3.65, 11.55, 9.2], [-2.31, 7.32, 9.82], [-0.9, 9.05, 10.59], [-2.26, 10.93, 11.02], [1.84, 6.68, 11.73], [0.51, 8.45, 12.54], [-3.69, 10.29, 12.76], [-4.9, 12.11, 13.52], [-2.91, 9.27, 14.66], [0.95, 8.07, 15.02], [-0.5, 12.12, 15.72], [-1.8, 10.32, 16.42], [-0.37, 8.56, 16.96], [-1.77, 6.76, 17.59], [-3.18, 10.98, 18.22], [0.96, 9.14, 18.85], [-3.12, 7.33, 19.46], [-1.81, 11.58, 20.07], [-0.42, 9.76, 20.68], [-1.77, 7.92, 21.3], [-0.4, 6.11, 21.94], [-4.5, 10.38, 22.6], [-3.14, 8.52, 23.12], [0.95, 6.7, 23.79], [-0.39, 10.98, 24.4], [-1.74, 9.13, 24.9], [-0.43, 7.3, 25.62], [-4.5, 11.58, 26.32], [-3.1, 9.71, 26.69], [3.1, 9.71, 2.59], [4.5, 11.58, 2.96], [5.87, 7.29, 3.66], [1.75, 9.11, 4.38], [5.84, 10.98, 4.84], [4.5, 6.68, 5.49], [3.14, 8.5, 6.17], [4.49, 10.37, 6.68], [5.84, 6.07, 7.34], [7.2, 7.89, 7.97], [5.87, 9.77, 8.49], [1.77, 11.56, 9.16], [3.14, 7.27, 9.83], [4.48, 9.15, 10.26], [3.16, 10.97, 10.96], [7.23, 6.69, 11.68], [5.85, 8.58, 12.04], [1.84, 10.37, 12.79], [0.48, 12.12, 13.52], [4.58, 7.93, 13.86], [2.88, 9.4, 14.63], [6.37, 7.94, 15.39], [4.91, 12.22, 15.86], [3.74, 10.34, 16.54], [5.08, 8.56, 17.22], [3.63, 6.72, 17.53], [2.29, 10.99, 18.27], [6.43, 9.16, 19.0], [2.32, 7.3, 19.42], [3.68, 11.59, 20.09], [5.03, 9.78, 20.78], [3.67, 7.91, 21.28], [5.03, 6.1, 21.93], [0.95, 10.37, 22.53], [2.3, 8.52, 23.1], [6.39, 6.7, 23.78], [5.06, 10.99, 24.43], [3.7, 9.12, 24.89], [5.02, 7.3, 25.62], [0.94, 11.58, 26.3], [2.34, 9.71, 26.69], [-2.06, 6.5, 13.56]], "top_of_the_easiest_route_A": [[2.72, 2.88, 0.0], [-0.91, 4.26, 0.76], [0.48, 0.05, 1.11], [1.75, 1.85, 1.86], [3.69, 1.85, 27.41], [4.97, 0.05, 28.17], [0.91, 4.26, 28.52], [0.0, 8.96, 0.0], [-3.63, 10.34, 0.76], [-2.25, 6.14, 1.11], [-0.97, 7.94, 1.86], [0.97, 7.94, 27.41], [2.25, 6.14, 28.17], [-1.81, 10.34, 28.52], [5.44, 8.96, 0.0], [1.81, 10.34, 0.76], [3.2, 6.14, 1.11], [4.47, 7.94, 1.86], [6.42, 7.94, 27.41], [7.69, 6.14, 28.17], [3.63, 10.34, 28.52], [0.39, 3.63, 2.6], [1.8, 5.5, 2.99], [3.15, 1.22, 3.65], [-0.95, 3.04, 4.4], [3.16, 4.92, 4.89], [1.79, 0.6, 5.49], [0.47, 2.44, 6.2], [1.82, 4.29, 6.75], [3.13, 0.0, 7.35], [4.44, 1.84, 8.02], [3.06, 3.71, 8.7], [-0.85, 5.46, 9.17], [0.64, 1.23, 10.07], [0.87, 4.68, 10.68], [4.31, 0.68, 11.58], [2.52, 2.44, 11.54], [-2.45, 6.18, 13.48], [1.73, 1.79, 13.7], [-0.03, 3.11, 14.68], [3.54, 1.82, 15.26], [2.18, 6.0, 15.68], [0.92, 4.21, 16.49], [2.29, 2.43, 17.14], [0.89, 0.56, 17.57], [-0.49, 4.86, 18.26], [3.65, 3.02, 18.95], [-0.43, 1.17, 19.45], [0.9, 5.47, 20.08], [2.27, 3.65, 20.74], [0.92, 1.79, 21.29], [2.3, -0.01, 21.94], [-1.79, 4.27, 22.59], [-0.44, 2.4, 23.11], [3.65, 0.59, 23.79], [2.32, 4.88, 24.42], [0.96, 3.02, 24.9], [2.29, 1.21, 25.62], [-1.79, 5.49, 26.31], [-0.38, 3.62, 26.69], [-2.34, 9.71, 2.59], [-0.94, 11.58, 2.96], [0.43, 7.31, 3.65], [-3.7, 9.13, 4.38], [0.4, 10.99, 4.84], [-0.96, 6.72, 5.48], [-2.34, 8.53, 6.19], [-0.96, 10.38, 6.67], [0.4, 6.1, 7.29], [1.77, 7.9, 7.94], [0.4, 9.75, 8.47], [-3.65, 11.59, 9.11], [-2.34, 7.24, 9.81], [-1.02, 9.13, 10.23], [-2.37, 10.92, 10.95], [1.78, 6.67, 11.6], [0.35, 8.52, 11.98], [-3.96, 10.2, 12.54], [-5.02, 12.07, 13.46], [-0.98, 7.95, 13.8], [-2.86, 9.31, 14.46], [0.83, 7.88, 15.35], [-0.53, 12.06, 15.74], [-1.88, 10.28, 16.4], [-0.47, 8.54, 17.16], [-1.85, 6.67, 17.55], [-3.21, 10.94, 18.23], [0.9, 9.13, 18.95], [-3.16, 7.26, 19.45], [-1.82, 11.55, 20.07], [-0.46, 9.74, 20.76], [-1.8, 7.88, 21.29], [-0.42, 6.07, 21.94], [-4.52, 10.35, 22.57], [-3.16, 8.49, 23.11], [0.93, 6.68, 23.78], [-0.41, 10.97, 24.42], [-1.76, 9.11, 24.9], [-0.43, 7.29, 25.62], [-4.51, 11.57, 26.31], [-3.1, 9.71, 26.69], [3.11, 9.71, 2.58], [4.51, 11.58, 2.96], [5.89, 7.32, 3.65], [1.76, 9.13, 4.37], [5.85, 10.99, 4.84], [4.56, 6.73, 5.52], [3.16, 8.53, 6.15], [4.52, 10.38, 6.69], [5.95, 6.16, 7.37], [7.41, 7.94, 8.12], [5.94, 9.76, 8.49], [1.77, 11.54, 9.18], [3.13, 7.3, 9.75], [4.5, 9.13, 10.22], [3.15, 10.9, 10.97], [7.22, 6.57, 11.69], [5.76, 8.4, 12.0], [1.73, 10.26, 12.74], [0.43, 12.04, 13.55], [4.49, 7.85, 13.86], [2.67, 9.24, 14.6], [6.3, 7.86, 15.39], [4.87, 12.12, 15.72], [3.63, 10.29, 16.46], [5.01, 8.53, 17.2], [3.59, 6.66, 17.55], [2.25, 10.93, 18.26], [6.38, 9.12, 18.98], [2.27, 7.27, 19.43], [3.63, 11.55, 20.09], [5.0, 9.74, 20.77], [3.64, 7.88, 21.28], [5.01, 6.07, 21.92], [0.93, 10.36, 22.58], [2.28, 8.49, 23.11], [6.37, 6.68, 23.78], [5.04, 10.97, 24.43], [3.68, 9.11, 24.89], [5.01, 7.29, 25.62], [0.93, 11.57, 26.31], [2.34, 9.71, 26.69], [-0.9, 4.3, 12.61]]}, "notes_on_the_results": {"doubts": ["For Sb in place of Si, with one Si vacancy, at the boundary: in DD-PBE0, the program doubts its electronic state at its highest point along [1-20]."]}, "run_times": ["search for forms and paths on the learned potential PET-MAD, 2 runs (143 atoms): 21 to 2,646 s each on 16 vCPUs (AMD EPYC 9755).", "r²SCAN relaxations of forms, paths and saddles in the DFT code, 22 runs (143 atoms): 8 to 253 s each on one H100.", "search for forms and paths on the learned potential PET-MAD, 23 runs (143 to 215 atoms): 2 to 736 s each on 8 vCPUs (AMD EPYC 9755).", "force constants on the learned potential PET-MAD, from which DFT's optimiser starts, 10 runs (143 atoms): 48 to 249 s each on 8 vCPUs (AMD EPYC 9755).", "r²SCAN single point, with a search for lower electronic states, in the DFT code, 18 runs (143 to 216 atoms): 147 to 2,348 s each on 8 vCPUs (AMD EPYC, AMD EPYC 9755).", "HSE06 stresses of the perfect crystal, for its lattice, in the DFT code (2 atoms): 7 s on 16 vCPUs (AMD EPYC).", "HSE06 single point, with a search for lower electronic states, in the DFT code, 7 runs (143 to 216 atoms): 22 to 43 s each on one H100.", "r²SCAN electronic permittivity of the perfect crystal (2 atoms): 3 s on 16 vCPUs (AMD EPYC).", "DD-PBE0 stresses of the perfect crystal, for its lattice, in the DFT code (2 atoms): 12 s on 16 vCPUs (AMD EPYC).", "DD-PBE0 single point, with a search for lower electronic states, in the DFT code, 6 runs (143 to 215 atoms): 22 to 58 s each on one H100.", "PBEsol stresses of the perfect crystal, for its lattice, in the DFT code (2 atoms): 3 s on 16 vCPUs (AMD EPYC).", "PBEsol single point, with a search for lower electronic states, in the DFT code, 8 runs (143 to 216 atoms): 118 to 556 s each on 8 vCPUs (AMD EPYC, AMD EPYC 9755).", "HSE06 single point, with a search for lower electronic states, in the DFT code (144 atoms): 17 s on one H200.", "DD-PBE0 single point, with a search for lower electronic states, in the DFT code, 2 runs (144 to 216 atoms): 21 to 28 s each on one H200.", "r²SCAN band edges of the perfect crystal (2 atoms): 3 s on 16 vCPUs (AMD EPYC).", "HSE06 band edges of the perfect crystal (2 atoms): 5 s on 16 vCPUs (AMD EPYC).", "DD-PBE0 band edges of the perfect crystal (2 atoms): 5 s on 16 vCPUs (AMD EPYC).", "PBEsol band edges of the perfect crystal (2 atoms): 3 s on 16 vCPUs (AMD EPYC).", "r²SCAN relaxations of forms, paths and saddles in the DFT code, 17 runs (215 atoms): 323 to 19,548 s each on 8 vCPUs (AMD EPYC 9755)."]}